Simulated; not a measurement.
{"material": "amorphous SiO₂/largely crystalline HfO₂ with an oxide layer of 75% Sr and 25% In", "family": "dipole layers between amorphous silica and largely crystalline hafnia", "design": {"dopant": "Sr", "codopant": "In", "share": 25}, "added_cations_1e14_per_cm2": {"In": 1.81, "Sr": 5.44}, "method": "Learned potentials made this structure. NEP89 quenched the two films, and PET-MAD relaxed them, and then, with every mass set to 25 u, melted the middle of the stack at 5000 K, held it at 3200 K for 4.5 ps, cooled it to 1400 K in 9 ps and then to 100 K, and relaxed it. r²SCAN at 500 eV (PAW, Γ point, dipole correction) then relaxed it for up to 12 steps, towards 0.12 eV/Å. Atoms tagged 0 stayed where the potentials put them, and those tagged 2 moved as one body. The undoped stacks' and crystalline oxides' values were calculated beforehand in the DFT code, with the same PAW files. A threshold shift is the vacuum step of a blank, which is the same stack with a layer of HfO₂, less this stack's.", "check_against_measurements": "This method missed its check: for six elements, differences between mean shifts were 0.32 V off, where 0.25 was allowed and predicting no change gives 0.44. That supports a large change's direction, and not its size. The other quantities are unchecked. No measured shift was compared for In. Measured with Sr alone, in other stacks: the most negative of five caps of unknown dose (Kirsch et al., Applied Physics Letters, 2008), whose shifts were 0.25 to 0.6 V in size (Sivasubramani et al., VLSI Symposium 2007).", "limits": "There is no silicon channel, gate metal or fixed charge, and the layer was put at the interface by hand. The potentials have no explicit long-range electrostatics. PET-MAD's energies favour large dipoles more than r²SCAN's do, so it probably exaggerates differences between layers. The slab's free faces can set its gap. The melt's height is fixed by an assumed volume for each oxide, which the added thickness mostly repeats.", "note": "This is one small glass. Its step scatters from glass to glass by 0.6 to 1.2 V, depending on the layer, so only the mean of many is a prediction. A state's shares are as the DFT code divides it among the atoms, and another division would give other shares.", "zero_of_the_shifts": "The blank only adds HfO₂ to HfO₂, which should shift nothing, yet its vacuum step lies 0.26 ± 0.05 V from that of the stack with no layer, for an unknown cause. So the zero of these shifts is unsure by about that much, and those from the blank were mostly more negative than the measured ones.", "threshold_shift_of_all_cells_V": {"mean": -1.067, "standard_error": 0.08, "cells": 127, "mean_from_the_stack_with_no_layer": -0.805}, "r2SCAN": {"vacuum_step_hafnia_less_silica_eV": -1.403, "slab_gap_eV": 3.461, "highest_filled_state_shares": {"O": 0.94, "Si": 0.05, "Hf": 0.0, "Sr": 0.01, "In": 0.0}, "lowest_empty_state_shares": {"O": 0.55, "Si": 0.02, "Hf": 0.07, "Sr": 0.08, "In": 0.27}, "threshold_shift_V": -0.503, "largest_force_left_eV_per_angstrom": 0.064, "dopants": {"In": {"effective_coordination_number": 4.61, "oxygen_bond_angstrom": 2.132, "share_of_its_oxygens_on_Si": 0.38, "share_of_its_oxygens_on_Hf": 0.5}, "Sr": {"effective_coordination_number": 5.65, "oxygen_bond_angstrom": 2.561, "share_of_its_oxygens_on_Si": 0.42, "share_of_its_oxygens_on_Hf": 0.58}}, "Si_O_Si_bridges": 44, "oxygens_on_one_Si": 8, "O_O_bonds": 0}, "structure_from_the_learned_potentials": {"cell_angstrom": [10.5, 10.5, 29.0], "elements": "O O O O O Si O Si O O O O Si O Si O Si O Si O O O O Si O Si Si Si O Si O O O Si O Si Si O Si Si O O Si O O Si O Si O O O O O O O Si Si O O O O Si O O O O O O Si O O Si O Hf O O O O Hf Hf O O Hf O O Hf O O Hf O Hf O O O O O Hf O Hf O O O O O O O Hf O O O Hf Hf Hf O O Hf O Hf Hf O O O Hf Hf Hf O O O O O O Hf Hf Hf O O Hf O O O O O O Hf Sr Sr Sr Sr O Sr O O O O O In O O O In Sr", "tags": "00010111010101100110000000010110111000000010110111001100010111111011110112222121121122112121222212112222122121122112121222111122211211121111121211111111111111111", "positions_angstrom": [[1.98, 3.914, 7.901], [7.871, 2.614, 8.019], [5.545, 5.747, 6.523], [5.144, 8.417, 10.422], [4.013, 0.08, 5.943], [0.386, 2.02, 13.346], [1.82, 2.044, 10.098], [1.679, 8.976, 10.234], [9.98, 6.447, 5.141], [7.013, 3.321, 13.102], [4.756, 4.007, 8.291], [4.616, 2.337, 13.141], [0.583, 4.335, 8.631], [7.178, 9.675, 9.747], [4.001, 7.257, 10.729], [0.914, 9.46, 8.881], [7.845, 2.907, 6.404], [1.172, 3.063, 12.328], [3.048, 1.033, 9.733], [8.814, 4.104, 5.883], [8.344, 1.584, 5.569], [6.611, 7.559, 8.2], [1.002, 4.284, 5.487], [5.262, 9.753, 6.559], [1.362, 9.98, 6.367], [8.335, 0.04, 6.091], [10.143, 5.045, 5.982], [8.833, 7.189, 14.351], [5.351, 8.254, 5.936], [1.776, 3.447, 10.875], [9.282, 2.278, 13.086], [2.798, 0.661, 8.195], [3.25, 4.051, 10.769], [8.091, 0.036, 10.729], [0.949, 2.472, 14.766], [9.176, 7.733, 5.78], [5.084, 4.227, 6.721], [10.095, 8.07, 7.076], [2.203, 3.553, 6.313], [0.196, 9.522, 7.432], [6.27, 3.27, 6.153], [4.989, 9.603, 8.146], [5.414, 3.656, 12.643], [9.394, 0.018, 7.346], [9.066, 0.923, 9.819], [4.599, 4.374, 9.913], [2.123, 1.965, 6.008], [10.266, 9.45, 12.583], [7.27, 1.086, 11.709], [5.69, 3.86, 11.006], [6.756, 10.362, 6.43], [8.835, 9.25, 5.162], [2.588, 7.66, 9.995], [3.881, 7.338, 12.31], [10.26, 2.956, 8.803], [2.582, 0.539, 6.595], [6.294, 7.138, 6.653], [2.674, 10.185, 10.656], [7.734, 7.048, 5.972], [5.148, 3.82, 16.117], [8.399, 3.216, 10.68], [8.008, 2.54, 12.108], [5.072, 6.907, 15.947], [0.736, 8.709, 11.529], [8.878, 9.626, 11.779], [10.331, 5.324, 7.584], [4.487, 1.419, 10.198], [0.885, 4.665, 10.18], [8.849, 2.446, 9.304], [4.61, 6.001, 9.919], [3.7, 4.014, 5.905], [5.999, 8.777, 9.108], [3.33, 0.224, 19.262], [1.826, 7.429, 22.331], [5.323, 0.746, 23.859], [0.075, 1.059, 22.032], [5.322, 3.553, 23.797], [1.819, 2.478, 20.11], [8.826, 2.179, 22.326], [5.168, 1.203, 18.409], [0.189, 5.17, 17.705], [1.823, 0.746, 23.854], [3.508, 3.888, 19.595], [8.633, 0.326, 16.696], [5.327, 8.806, 23.805], [5.326, 7.43, 22.335], [2.243, 0.136, 16.59], [10.465, 7.684, 18.196], [3.576, 10.094, 23.43], [1.827, 7.902, 20.098], [0.077, 10.096, 23.428], [8.804, 4.904, 19.565], [3.575, 1.06, 22.039], [8.826, 5.993, 23.856], [5.32, 5.992, 23.858], [7.079, 8.838, 21.854], [1.87, 1.196, 18.249], [0.075, 6.312, 22.036], [9.0, 1.078, 18.464], [3.372, 5.222, 17.92], [1.824, 5.992, 23.852], [3.575, 6.313, 22.036], [1.822, 3.553, 23.791], [7.074, 6.314, 22.043], [7.13, 2.134, 18.323], [3.568, 3.582, 21.841], [0.072, 4.842, 23.421], [5.682, 9.834, 18.969], [0.075, 8.833, 21.85], [3.349, 7.997, 18.022], [0.103, 3.832, 19.596], [3.571, 4.843, 23.422], [5.324, 2.178, 22.33], [8.911, 2.414, 20.191], [5.453, 4.756, 19.273], [7.076, 10.096, 23.434], [5.281, 2.405, 20.18], [1.824, 2.178, 22.323], [7.06, 8.55, 19.732], [1.828, 8.804, 23.8], [8.824, 3.554, 23.795], [0.07, 3.584, 21.838], [1.793, 6.517, 18.2], [5.348, 5.354, 17.19], [10.365, 8.818, 19.8], [8.548, 9.991, 19.623], [7.073, 3.587, 21.844], [7.075, 1.064, 22.045], [8.827, 8.805, 23.808], [1.767, 7.118, 16.14], [3.501, 2.504, 18.042], [7.073, 4.843, 23.427], [7.135, 3.688, 19.663], [3.764, 8.851, 19.721], [5.302, 7.628, 20.272], [8.83, 0.747, 23.856], [8.81, 6.239, 17.865], [0.091, 2.412, 18.097], [1.76, 5.05, 19.816], [0.355, 10.413, 18.706], [7.423, 4.837, 17.334], [3.584, 8.836, 21.849], [8.828, 7.526, 20.246], [8.826, 7.432, 22.336], [3.573, 2.06, 15.317], [7.182, 2.679, 15.765], [4.803, 0.079, 12.129], [0.734, 5.001, 15.141], [0.468, 0.358, 13.096], [6.7, 9.128, 16.104], [7.219, 7.513, 18.069], [4.625, 9.12, 14.49], [8.966, 7.272, 16.006], [9.873, 8.534, 13.888], [7.314, 7.659, 13.99], [5.287, 6.982, 13.802], [4.99, 4.984, 13.409], [5.467, 0.898, 16.508], [9.476, 5.83, 13.886], [3.393, 8.441, 15.966], [0.111, 9.294, 16.206]]}, "structure_after_r2SCAN": {"cell_angstrom": [10.5, 10.5, 29.0], "elements": "O O O O O Si O Si O O O O Si O Si O Si O Si O O O O Si O Si Si Si O Si O O O Si O Si Si O Si Si O O Si O O Si O Si O O O O O O O Si Si O O O O Si O O O O O O Si O O Si O Hf O O O O Hf Hf O O Hf O O Hf O O Hf O Hf O O O O O Hf O Hf O O O O O O O Hf O O O Hf Hf Hf O O Hf O Hf Hf O O O Hf Hf Hf O O O O O O Hf Hf Hf O O Hf O O O O O O Hf Sr Sr Sr Sr O Sr O O O O O In O O O In Sr", "tags": "00010111010101100110000000010110111000000010110111001100010111111011110112222121121122112121222212112222122121122112121222111122211211121111121211111111111111111", "positions_angstrom": [[1.98, 3.914, 7.901], [7.871, 2.614, 8.019], [5.545, 5.747, 6.523], [5.156, 8.391, 10.435], [4.013, 0.08, 5.943], [0.42, 2.022, 13.321], [1.837, 2.055, 10.102], [1.743, 8.996, 10.184], [9.98, 6.447, 5.141], [7.069, 3.365, 13.023], [4.756, 4.007, 8.291], [4.683, 2.4, 12.995], [0.583, 4.335, 8.631], [7.145, 9.702, 9.743], [3.976, 7.243, 10.663], [0.914, 9.46, 8.881], [7.845, 2.907, 6.404], [1.209, 3.086, 12.322], [3.075, 1.066, 9.712], [8.814, 4.104, 5.883], [8.344, 1.584, 5.569], [6.611, 7.559, 8.2], [1.002, 4.284, 5.487], [5.262, 9.753, 6.559], [1.362, 9.98, 6.367], [8.335, 0.04, 6.091], [10.143, 5.045, 5.982], [8.823, 7.187, 14.118], [5.351, 8.254, 5.936], [1.809, 3.465, 10.863], [9.32, 2.294, 13.07], [2.798, 0.661, 8.195], [3.286, 4.063, 10.781], [8.114, 0.044, 10.68], [0.974, 2.483, 14.737], [9.176, 7.733, 5.78], [5.084, 4.227, 6.721], [10.095, 8.07, 7.076], [2.203, 3.553, 6.313], [0.196, 9.522, 7.432], [6.27, 3.27, 6.153], [4.989, 9.603, 8.146], [5.491, 3.716, 12.529], [9.394, 0.018, 7.346], [9.073, 0.931, 9.771], [4.612, 4.382, 9.881], [2.123, 1.965, 6.008], [10.32, 9.454, 12.478], [7.338, 1.089, 11.701], [5.764, 3.892, 10.904], [6.756, 10.362, 6.43], [8.835, 9.25, 5.162], [2.624, 7.688, 9.859], [3.75, 7.254, 12.229], [10.26, 2.956, 8.803], [2.582, 0.539, 6.595], [6.294, 7.138, 6.653], [2.734, 10.204, 10.621], [7.734, 7.048, 5.972], [5.27, 3.956, 15.914], [8.442, 3.236, 10.656], [8.067, 2.554, 12.071], [5.09, 7.044, 15.719], [0.838, 8.702, 11.496], [8.953, 9.607, 11.648], [10.331, 5.324, 7.584], [4.516, 1.489, 10.125], [0.91, 4.674, 10.173], [8.852, 2.454, 9.284], [4.602, 6.006, 9.852], [3.7, 4.014, 5.905], [5.991, 8.77, 9.108], [3.373, 0.318, 18.92], [1.862, 7.517, 21.974], [5.359, 0.834, 23.501], [0.111, 1.148, 21.675], [5.358, 3.641, 23.439], [1.858, 2.535, 19.758], [8.862, 2.267, 21.968], [5.204, 1.287, 18.077], [0.224, 5.235, 17.434], [1.859, 0.834, 23.496], [3.563, 3.964, 19.266], [8.667, 0.392, 16.378], [5.363, 8.894, 23.447], [5.363, 7.518, 21.978], [2.325, 0.127, 16.276], [10.519, 7.764, 17.873], [3.612, 10.183, 23.073], [1.867, 7.975, 19.764], [0.113, 10.185, 23.071], [8.896, 4.986, 19.347], [3.611, 1.149, 21.681], [8.862, 6.082, 23.498], [5.357, 6.081, 23.501], [7.116, 8.926, 21.496], [1.912, 1.276, 17.892], [0.111, 6.401, 21.679], [9.052, 1.15, 18.14], [3.437, 5.31, 17.613], [1.86, 6.081, 23.494], [3.611, 6.401, 21.678], [1.858, 3.642, 23.434], [7.111, 6.402, 21.686], [7.174, 2.169, 18.008], [3.605, 3.671, 21.484], [0.109, 4.93, 23.063], [5.715, 9.902, 18.577], [0.111, 8.922, 21.493], [3.371, 8.081, 17.702], [0.165, 3.902, 19.259], [3.608, 4.931, 23.065], [5.36, 2.267, 21.972], [8.952, 2.483, 19.838], [5.476, 4.864, 19.034], [7.113, 10.184, 23.077], [5.309, 2.483, 19.82], [1.86, 2.266, 21.965], [7.08, 8.638, 19.375], [1.865, 8.892, 23.442], [8.86, 3.643, 23.437], [0.106, 3.672, 21.48], [1.852, 6.59, 17.891], [5.424, 5.504, 16.965], [10.406, 8.906, 19.46], [8.596, 10.052, 19.277], [7.11, 3.675, 21.486], [7.112, 1.152, 21.687], [8.863, 8.894, 23.45], [1.795, 7.195, 15.836], [3.53, 2.585, 17.688], [7.11, 4.932, 23.07], [7.198, 3.792, 19.276], [3.797, 8.95, 19.378], [5.335, 7.725, 19.922], [8.866, 0.835, 23.498], [8.876, 6.334, 17.697], [0.132, 2.476, 17.756], [1.818, 5.121, 19.502], [0.411, 10.489, 18.373], [7.478, 4.857, 17.246], [3.62, 8.925, 21.491], [8.858, 7.586, 19.852], [8.863, 7.52, 21.979], [3.621, 2.282, 15.103], [7.269, 2.756, 15.534], [4.872, 0.133, 12.059], [0.718, 5.132, 14.828], [0.492, 0.364, 13.039], [6.703, 9.237, 15.819], [7.212, 7.555, 17.74], [4.671, 9.201, 14.189], [9.008, 7.194, 15.762], [9.893, 8.516, 13.737], [7.328, 7.727, 13.77], [5.303, 7.065, 13.604], [5.08, 5.059, 13.256], [5.497, 1.002, 16.172], [9.41, 5.836, 13.56], [3.381, 8.597, 15.66], [0.137, 9.333, 15.932]]}, "run_times": ["melt and quench of 2 cells with the learned potential PET-MAD, 64 runs (161 atoms): 3,834 to 8,552 s each on 4 vCPUs (AMD EPYC).", "r²SCAN relaxation, 128 runs (161 atoms): 103 to 1,333 s each on 16 vCPUs (AMD EPYC, Intel Xeon).", "HSE06 single point, 4 runs (161 atoms): 414 to 574 s each on 16 vCPUs (AMD EPYC)."]}